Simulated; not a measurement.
{"title": "Selective deposition: binding and first reactions of C₆H₆ [benzene] on amorphous Al₂O₃ with 7.2 OH per nm²", "series": [{"series": "Selective deposition: C₆H₆ [benzene] on each surface", "what_changes": "the surface"}, {"series": "Selective deposition: each inhibitor on amorphous Al₂O₃ with 7.2 OH per nm²", "what_changes": "the inhibitor"}], "method": {"slab": "The slab was cut from a glass that the learned potential PET-MAD-S 1.6 quenched from the melt, and that r²SCAN+rVV10 relaxed to zero stress. Its lower part is held, and carries three split water molecules. That potential placed the water, and annealed the slab, and r²SCAN+rVV10 then chose among several forms. For this record DFT relaxed all but the 52 held atoms of the slab's 111 (Al₃₆H₁₄O₆₁), in a periodic cell of 10.36 by 10.70 Å at 90° (1.11 nm²) that is 30 Å high.", "dft": "Plane-wave PAW DFT, with a cutoff of 540 eV (around which the plane waves fade out), the Γ point alone, Gaussian smearing of 0.01 eV and a dipole correction. Each gas is one molecule in a box, at the same cutoff. Structures were converged on r²SCAN+rVV10's own forces, to 0.03 eV/Å unless a doubt says otherwise, by our optimiser, in which a learned potential only chooses the next point. Each energy is then a single point with a search for lower electronic states, magnetic ones included. The values in HSE06-D3(BJ), optB88-vdW, rev-vdW-DF2 and ωB97M-V are such single points on r²SCAN+rVV10's structures, and not those methods' own minima or saddles.", "search_for_poses": "Poses of the whole molecule were proposed by the learned potential PET-MAD-S 1.6.0 and another learned potential, from 240 starts and by brief heating. DFT relaxed 6 of the lowest. The bound state is the lowest that stayed whole, of those and of the reactions' own starts, and a lower one may exist.", "search_for_reactions": "None of the sorts of reaction that we search suits this molecule and face, so only its binding was calculated. That doesn't show that it can't react.", "states": "All of these are r²SCAN+rVV10's, unless a key names another method. An atom's number is its place in the cell, and a bonded neighbour is any atom within about 1.3 times the sum of the covalent radii, which at a saddle can be a mere contact. An imaginary wavenumber is from DFT's curvature along a direction that the optimiser's model gave, so its size is a lower limit. A slab's gap and edges are those of the whole thin slab at its k-points, surface states and underside included, so they aren't the material's own. Where a molecule has no bound empty level, its LUMO is a state of its box. The dipole is the whole cell's, and is positive where its positive end is on top. Positions are those of the molecule and the atoms that hold it, with the vacuum along +z."}, "known_errors": ["This method's transition states missed our check against measurements: r²SCAN+rVV10 put 18 of 19, mostly of small molecules on silicon and metals, lower against the gas than experiments do, and was off by 0.38 eV on average (76% of their mean size, or 3.7 decades in a rate at 250 °C), and rev-vdW-DF2 by 0.30 eV (59%). A second check judged r²SCAN+rVV10's mean errors by pass marks that we fixed beforehand. Its measurements are mostly of small molecules, and its desorptions mostly of weakly bound ones, near 200 K. The 55 free-energy barriers to desorption from metals were 22% off, mostly too high, which passes, but is no better than guessing one value for all (rev-vdW-DF2 was 30% off, mostly too low, and misses). Without Au and Ag r²SCAN+rVV10's error is 32%, which would miss. The 31 on bare oxides and graphite were 18% off, which passes (rev-vdW-DF2 was 29% off, and misses). The 20 prefactors of desorption were 1.5 decades off, mostly too high, which only just passes, but is no better than guessing one value for all. The 16 free-energy barriers to a first reaction on metals were 26% off, mostly too low, which misses (rev-vdW-DF2 was 26% off, mostly too low, and misses). The 14 free-energy barriers to a layer's decomposition on metals were 51% off, mostly too high, which misses, and is no better than guessing one value for all (rev-vdW-DF2 was 50% off, and misses). The worst was four times too high, in a perfect layer that left its fragments no free site, and 3 more layers gave no value. The 10 chances that a precursor reacts at a collision were 4.2 decades off, too high in 8, which misses, and is no better than guessing one value for all (rev-vdW-DF2 was 4.0 decades off, too high in 8, and misses). About half of those references are our estimates from the dose that saturates a face, whereas the calculation is for its best site. The 12 chances that H₂ or CH₄ reacts at a collision with a metal were 1.6 decades off, too high in 12, which passes (rev-vdW-DF2 was 1.0 decades off, too high in 10, and passes). The 43 full layers' densities were 27% off, which misses. On metals the outcome was right for 42 of 43 molecules that react on heating, and 18 of 27 that leave whole, which misses. Another 5 of its slowest cases hadn't ended. No rate was checked for a precursor of Mo, Ru or Hf, on a native oxide, or for any precursor on a layer.", "In r²SCAN+rVV10, 39 bound states moved by 0.02 eV on average (1% of the binding), and by 0.2 eV at most. The tops of 34 fastest reactions moved by 0.11 eV (11% of the barrier): four were lower by 0.1 to 0.5 eV, and three were higher, the worst by 0.8 and 1.2 eV. Once a slower reaction's top fell by 0.5 eV, which made it the fastest. Both searches share their potentials and their rules for sites, so they can miss the same path.", "Outside the rates, energies are electronic ones, extrapolated to no smearing, with no zero-point, thermal or entropy terms and no spin–orbit coupling. They hold for this slab and coverage, and the slab's size wasn't varied for this case.", "The face is one ideal slab, without steps, defects or impurities other than any that its description names, and it carries one such molecule in each cell.", "These are calculated steps on ideal slabs, and no forecast of whether or where a film grows, even where the methods agree. A rule that we built on such steps called 22 of 50 published cases of selective deposition rightly (44%), where always saying “no selectivity” gets 25.", "The Al₂O₃ slab isn't in its lowest form. The values here count from the slab as it was prepared, unless they say otherwise."], "doubts": ["This is one patch of 1.1 nm² of one glass, whose sites differ from each other and from other patches'.", "Some of these results are doubtful; see the notes after them."], "binding": {"value": {"quantity": "adsorption energy, which is negative where it binds. With its sign turned it's the barrier to desorption, if none lies in the way of adsorption", "eV": {"r²SCAN+rVV10": -0.68, "HSE06-D3(BJ)": -0.81, "optB88-vdW": -0.76, "rev-vdW-DF2": -0.58, "ωB97M-V": -0.72}, "agreement": "The slab's 5 methods with dispersion agree on the sign, and span 0.23 eV, or 34% of r²SCAN+rVV10's value."}, "relaxed_poses_above_the_lowest_in_r²SCAN+rVV10_eV": "0.00, 0.00, 0.01, 0.02, 0.02, 0.03. These are the relaxations' own energies, before any search for a lower magnetic state.", "held_by": "no bond or hydrogen bond, going by distances", "shortest_distances_Å": {"its C to the face's H": 2.28}, "states": {"the surface alone": {"bonded_neighbours_Å": {"H101": "O100 0.96"}, "bader_charges_e": {"H101": 0.61}, "gap_eV": {"r²SCAN+rVV10": 4.59, "HSE06-D3(BJ)": 5.68}, "band_edges_from_the_vacuum_eV": {"r²SCAN+rVV10": {"highest_filled": -6.72, "lowest_empty": -2.14}, "HSE06-D3(BJ)": {"highest_filled": -7.6, "lowest_empty": -1.92}}, "dipole_e_Å": -0.24}, "the free molecule": {"bonded_neighbours_Å": {"C112": "H118 1.08, C113 1.39, C117 1.39", "C115": "H121 1.08, C114 1.39, C116 1.39", "C116": "H122 1.08, C117 1.39, C115 1.39"}, "bader_charges_e": {"C112": -0.01, "C115": -0.01, "C116": -0.01}, "homo_lumo_gap_eV": {"r²SCAN+rVV10": 5.53, "HSE06-D3(BJ)": 6.27}}, "the bound molecule": {"bonded_neighbours_Å": {"H101": "O100 0.96", "C112": "H118 1.08, C113 1.39, C117 1.39", "C115": "H121 1.09, C114 1.39, C116 1.39", "C116": "H122 1.08, C117 1.39, C115 1.39"}, "bader_charges_e": {"H101": 0.61, "C112": -0.04, "C115": -0.04, "C116": -0.04, "sum over the atoms from the gas": 0.03}, "gap_eV": {"r²SCAN+rVV10": 4.48, "HSE06-D3(BJ)": 5.18}, "dipole_e_Å": -0.23}}, "vibrations": {"method": "r²SCAN+rVV10, harmonic, with imaginary wavenumbers written as negative", "moving_atoms": "C6H7O2", "zero_point_energy_less_the_reactants_eV": 0.04, "wavenumbers_per_cm": [3181, 3171, 3167, 3158, 3154, 3140, 2522, 1625, 1621, 1508, 1503, 1391, 1376, 1362, 1199, 1189, 1169, 1062, 1057, 1046, 1027, 1012, 1008, 1000, 971, 896, 879, 753, 733, 716, 665, 620, 618, 500, 431, 423, 413, 401, 282, 113, 80, 69, 49, 45, 27]}, "positions_Å": "O100 7.57 1.62 16.20; H101 6.86 1.89 16.79; C112 3.37 0.86 17.84; C113 3.14 2.21 17.61; C114 4.15 3.13 17.86; C115 5.37 2.70 18.37; C116 5.60 1.35 18.61; C117 4.60 0.42 18.32; H118 2.58 0.13 17.65; H119 2.17 2.53 17.26; H120 3.99 4.18 17.66; H121 6.15 3.42 18.60; H122 6.55 1.01 19.01; H123 4.76 -0.64 18.48"}, "rates": {"about": "Rates are by transition-state theory, from each named method's energies on r²SCAN+rVV10's structures, with a value for each temperature. The spread is the range of the methods' logarithms. rev-vdW-DF2 and optB88-vdW are close kin, so their agreement shows little. Gases are ideal, with their translation, rigid rotation, symmetry number and spin. Calculated vibrations are r²SCAN+rVV10's harmonic ones, of the whole molecule and of the surface's light atoms that it engages. A small imaginary one counts as real, and any under 50 cm⁻¹ is raised to that. Every site is taken to cover 0.2 nm², to match the calculated one, to ignore its neighbours and to trap each molecule that strikes it while it's empty. Desorption follows from that by detailed balance. “At once” marks a constant over kT/h, about 10¹³ s⁻¹, where this theory fails and no spread is given. Tunnelling, other conformers and a weakly bound molecule's free gliding are left out, so the spread isn't the whole error. These are single steps on an ideal face, and not rates of growth.", "celsius": [150, 250, 350, 450], "gas_pressure_Pa": 10, "log10_collisions_with_a_site_per_second": [4.5, 4.4, 4.4, 4.3], "the_whole_molecule": {"vibrations": "calculated", "entropy_of_adsorption_J_per_mol_K_at_250_C_and_1_bar": -133, "desorption": {"log10_prefactor_per_second_at_250_C": 15.2, "arrhenius_activation_energy_eV_at_250_C": {"r²SCAN+rVV10": 0.56, "rev-vdW-DF2": 0.45, "optB88-vdW": 0.63, "HSE06-D3(BJ)": 0.69, "ωB97M-V": 0.6}, "log10_rate_constant_per_second": {"r²SCAN+rVV10": [8.5, 9.8, 10.6, 11.2], "rev-vdW-DF2": [9.7, 10.8, 11.5, 11.9], "optB88-vdW": [7.6, 9.1, 10.0, 10.7], "HSE06-D3(BJ)": [7.0, 8.5, 9.6, 10.3], "ωB97M-V": [8.0, 9.4, 10.3, 10.9], "spread": [2.7, 2.3, 1.9, 1.6]}}, "log10_share_of_sites_taken_if_it_did_not_react": {"r²SCAN+rVV10": [-4.0, -5.4, -6.2, -6.9], "rev-vdW-DF2": [-5.3, -6.4, -7.1, -7.6], "optB88-vdW": [-3.1, -4.6, -5.6, -6.4], "HSE06-D3(BJ)": [-2.5, -4.1, -5.2, -6.0], "ωB97M-V": [-3.5, -5.0, -5.9, -6.6], "spread": [2.8, 2.3, 1.9, 1.6]}}}, "notes_on_the_results": {"doubts": ["One of the face's protons moved to, or well towards, another atom under the bound molecule. The binding includes that, and no barrier to it was searched for."]}, "run_times": ["placing of the adsorbate's starts, by geometry alone: 3 s on 4 vCPUs (AMD EPYC).", "relaxations with a learned potential, and not DFT, 2 runs (123 atoms): 2 to 54 s each on one shared H100.", "anneals by molecular dynamics, and relaxations with a learned potential, and not DFT (123 atoms): 37 s on one shared H100.", "search for poses with the learned potential PET-MAD-S 1.6.0 and D3 (123 atoms): 2,681 s on 16 vCPUs (AMD EPYC).", "r²SCAN+rVV10 relaxation, with the learned potential PET-MAD choosing the steps, 8 runs (111 to 123 atoms): 35 to 73 s each on 16 vCPUs (AMD EPYC, Intel Xeon).", "r²SCAN+rVV10 single point, with a search for lower electronic states, 3 runs (111 to 123 atoms): 37 to 95 s each on 16 vCPUs (AMD EPYC, Intel Xeon).", "r²SCAN+rVV10 relaxation of a molecule in the DFT code, with the learned potential PET-MAD choosing the steps (12 atoms): 25 s on 8 vCPUs (AMD EPYC).", "r²SCAN+rVV10 single point of a molecule in the DFT code, with a search for lower electronic states (12 atoms): 31 s on 8 vCPUs (AMD EPYC).", "r²SCAN+rVV10 force constants by finite differences in the DFT code, 3 runs (111 to 123 atoms): 109 to 1,069 s each on 16 vCPUs (AMD EPYC, Intel Xeon).", "r²SCAN+rVV10 force constants by finite differences in the DFT code (12 atoms): 236 s on 8 vCPUs (AMD EPYC).", "rev-vdW-DF2 single point, with a search for lower electronic states, 2 runs (111 to 123 atoms): 30 to 57 s each on 16 vCPUs (AMD EPYC).", "optB88-vdW single point, with a search for lower electronic states, 2 runs (111 to 123 atoms): 39 to 49 s each on 16 vCPUs (AMD EPYC, Intel Xeon).", "HSE06-D3(BJ) single point, with a search for lower electronic states (111 atoms): 14 s on one H200.", "ωB97M-V single point, with a search for lower electronic states (111 atoms): 23 s on one H200.", "rev-vdW-DF2 single point of a molecule in the DFT code, with a search for lower electronic states (12 atoms): 19 s on 8 vCPUs (AMD EPYC).", "optB88-vdW single point of a molecule in the DFT code, with a search for lower electronic states (12 atoms): 17 s on 8 vCPUs (AMD EPYC).", "HSE06-D3(BJ) single point of a molecule in the DFT code, with a search for lower electronic states (12 atoms): 25 s on 8 vCPUs (AMD EPYC).", "ωB97M-V single point of a molecule in the DFT code, with a search for lower electronic states (12 atoms): 53 s on 8 vCPUs (AMD EPYC).", "HSE06-D3(BJ) single point, with a search for lower electronic states (123 atoms): 134 s on 16 vCPUs (AMD EPYC).", "ωB97M-V single point, with a search for lower electronic states (123 atoms): 419 s on 16 vCPUs (AMD EPYC)."]}